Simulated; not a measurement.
{"formula": "ZnMn2GaO6", "space_group": "P1", "property": "magnetic ordering temperature, exchange couplings and magnons", "method": {"name": "r²SCAN+U (U = 1.7 eV on Mn) fit to collinear orders' energies, with a classical Monte Carlo", "program": "The DFT code and UppASD 6.0.2", "known_error": "On oxides and fluorides with a U it was mostly too low, and came within a quarter of the measured ordering temperature for 7 of 9 in our first test but only 1 of 11 in a second, where it gave 0.1 to 2 times the measured one, and it was far too high for a ferromagnetic iodide."}, "notes": ["The couplings are from the energies of collinear orders, with the relaxed crystal held. 28 runs were made, in cells of up to 20 atoms. The k-meshes have 90 to 210 points.", "The Curie–Weiss temperature is much rougher than an ordering temperature, and can have the wrong sign where couplings compete.", "A coupling's neighbours are the number of such pairs that an atom of its first site has, on average.", "With a U the couplings and magnons may still be too strong. Classical spins order too low, which can hide that in the temperature.", "An element's sites are numbered as they come in the structure.", "The remaining notes are on the crystal's structure and ground state.", "In our tests on oxides, the gap in r²SCAN with a U missed measured ones by 0.5 eV on average, and was about as often too wide as too narrow.", "r²SCAN+U can choose the wrong magnetic order, or give one to a crystal that really has none."], "caution": "Some of these results are doubtful; see the notes after them.", "values": {"curie_temperature_K": 124, "mean_field_temperature_K": 172, "curie_weiss_temperature_K": 167, "model_keeps_the_order": true, "magnon_bandwidth_meV": 49, "spin_wave_stiffness_meV_Å2": 57, "exchange_stiffness_pJ_per_m": 1.6, "mean_spins_with_what_they_induce_μB": {"Mn1": 4.0, "Mn2": 3.0}, "chief_couplings": [{"pair": "Mn1–Mn2", "distance_Å": 3.54, "neighbours": 1, "J_meV": 9.8}, {"pair": "Mn1–Mn2", "distance_Å": 3.54, "neighbours": 1, "J_meV": 5.2}, {"pair": "Mn1–Mn2", "distance_Å": 3.66, "neighbours": 1, "J_meV": 8.3}, {"pair": "Mn1–Mn2", "distance_Å": 3.66, "neighbours": 1, "J_meV": 7.0}, {"pair": "Mn1–Mn2", "distance_Å": 3.76, "neighbours": 1, "J_meV": 1.3}, {"pair": "Mn1–Mn2", "distance_Å": 3.91, "neighbours": 1, "J_meV": 10.0}, {"pair": "Mn1–Mn1", "distance_Å": 5.08, "neighbours": 2, "J_meV": 1.9}, {"pair": "Mn2–Mn2", "distance_Å": 5.43, "neighbours": 2, "J_meV": 0.9}]}, "structure": {"cell": {"a": 4.926, "b": 5.023, "c": 5.25, "alpha": 116.25, "beta": 89.98, "gamma": 118.61}, "sites": [["Zn", "1a", 0, 0, 0], ["Mn", "1a", 0.2701, 0.5363, 0.8354], ["Mn", "1a", 0.7782, 0.5542, 0.3584], ["Ga", "1a", 0.4775, 0.9546, 0.4499], ["O", "1a", 0.0602, 0.7175, 0.1374], ["O", "1a", 0.1692, 0.7248, 0.6263], ["O", "1a", 0.4066, 0.4644, 0.1389], ["O", "1a", 0.5422, 0.4151, 0.6179], ["O", "1a", 0.6732, 0.0879, 0.1572], ["O", "1a", 0.8593, 0.0189, 0.6206]], "relaxed_in": "r²SCAN+U (U = 1.7 eV on Mn)", "starting_structure": "a calculated one from the Alexandria database"}, "ground_state": {"method": "r²SCAN+U", "program": "dft", "energy_above_hull_meV_per_atom": 56, "magnetic_order": "ferromagnetic"}, "notes_on_the_results": {"notes": ["They are fitted to E = −Σ J e·e over pairs of unit vectors, so a positive J favours parallel spins. There are 16 couplings, out to 5.4 Å, which take in those of longer bonds. Of the couplings, 8 are too small to tell from none, and taken as none. The fit misses the energies by 0.51 meV per spin, where those energies span 42 meV per spin. With only 7 of the couplings it misses by 0.98, so the others may be standing in for something else, and the results are rough.", "All of one atom's couplings add up to: Mn1 +45.5, Mn2 +43.6 meV.", "In the model this order is stable against every small turn, so no spiral, canting or other order lies lower.", "The magnons are from linear spin-wave theory without anisotropy. Their stiffness is the geometric mean of three principal values that run from 47 to 67 meV Å².", "With the same couplings, quantum spins that all had one S would have mean-field and Curie–Weiss temperatures (S + 1)/S times as large as these classical ones. But the model's moments differ in size, and if the real spins do too, no such factor holds.", "The remaining notes are on the crystal's structure and ground state.", "The gap depends on the magnetic order: on the k-points of the final runs in r²SCAN+U, an order with opposed spins at +9.2 meV per Mn has a gap about 0.5 eV wider than the given order's."]}, "run_times": {"this_property": ["r²SCAN+U single point, 28 runs (spin-polarised): from 13 s to 38 s (both of those: 20 atoms, 108 k-points) on 16 vCPUs (AMD EPYC), summing to 11 min.", "UppASD, classical Heisenberg Monte Carlo temperature scan with the model's ground state and spin waves (2 spins and 8 couplings per cell, supercells of some thousands of spins): 19 s on 16 vCPUs (AMD EPYC).", "Together these used 3.1 vCPU-hours."]}}